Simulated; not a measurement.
{"formula": "Ba3LaTa2O9", "space_group": "P-3m1", "property": "optical response and colour of a metal", "method": {"name": "r²SCAN", "program": "dft", "known_error": "In our tests on 21 metals, its reflectance near 633 nm missed the measured one by 4 percentage points in the median, but by 19 to 28 in copper, TiN and AuAl₂, and in an earlier test by 38 in VN."}, "notes": ["The spectrum is that of independent particles, without local fields or spin–orbit coupling. The free electrons' damping isn't calculated, but taken as 0.1 eV. The transitions between bands are smeared by 0.1 eV, and their lifetimes, which would smooth peaks and dips, are left out.", "A reflectance is a flat surface's at normal incidence, and the colour is that of its mirror reflection in daylight. They and ε are means over polarisations. The film is free-standing and has that mean ε, and the sunlight is AM1.5G. The sphere is far smaller than the wavelength, and a value for a range is a mean over photon energy. The dip is the lowest clear local minimum from 390 to 750 nm, and its place is only rough.", "r²SCAN misplaces the f levels of La, so the transitions from or to them are unreliable.", "The lowest plasmon is taken as the first energy at which ε₁ rises through zero with an ε₂ under 2, or under 5 if that zero is sharp. The strongest peak of energy loss can lie far higher."], "structure": {"cell": {"a": 5.977, "c": 7.532}, "sites": [["Ba", "1a", 0, 0, 0], ["Ba", "2d", "1/3", "2/3", 0.3135], ["La", "1b", 0, 0, 0.5], ["Ta", "2d", "1/3", "2/3", 0.8425], ["O", "3e", 0.5, 0, 0], ["O", "6i", 0.1779, 0.8221, 0.6958]], "relaxed_in": "r²SCAN", "starting_structure": "a calculated one from the Alexandria database"}, "values": {"unscreened_plasma_energy_of_free_electrons_eV": 2.61, "least_unscreened_plasma_energy_over_polarisations_eV": 2.46, "polarisation_of_plasmon_and_onset": "none, as they are those of the mean ε", "lowest_plasmon_eV": 1.21, "interband_onset_eV": null, "width_of_clear_window_above_plasmon_eV": 0.0, "reflectance_percent": {"450 nm": 10, "550 nm": 7, "633 nm": 4, "650 nm": 4}, "permittivity_at_633_nm": {"ε1": 2.2, "ε2": 0.37}, "dip_in_reflectance": {"wavelength_nm": 690, "reflectance_percent": 3}, "interband_ε2": {"0.5 eV": 0.81, "0.75 eV": 0.22, "1 eV": 0.54, "1.25 eV": 1.4, "1.5 eV": 1.0, "2 eV": 0.23, "3 eV": 0.16, "5 eV": 1.1}, "colour_CIELAB": {"L*": 31, "a*": -4, "b*": -10, "C*": 11}, "sunlight_absorbed_by_an_opaque_piece_percent": 79, "daylight_through_a_10_nm_film_percent": 96, "width_of_hyperbolic_range_eV": 0.0, "absorption_of_a_small_sphere_in_water_um2_per_um3": {"400 to 700 nm": 1.7, "700 to 1350 nm": 16}, "mean_interband_ε2_from_800_to_2500_nm": 0.76}, "ground_state": {"method": "r²SCAN", "program": "dft", "energy_above_hull_meV_per_atom": 44, "magnetic_order": "none"}, "notes_on_the_results": {"notes": ["The free electrons' plasma energy is 2.61 eV (2.7 across c and 2.5 along c). With the transitions between bands, the lowest plasmon lies at 1.21 eV, where the mean ε₁ rises through zero and ε₂, with the free electrons' part, is 1.8. By axis, the lowest plasmons are: 1.31 eV across c and 1.02 eV along c.", "Up to 8 eV, the mean ε₂ of the transitions between bands has local peaks of 1.4 at 1.2 eV, 0.39 at 4.0 eV and 5.4 at 6.4 eV. It is already over 1 at 0.3 eV, the lowest energy that is looked at, so no onset is given. But it falls under 1 higher up. Counting only energies below 5 eV, it stays there longest from 1.50 eV, and that stretch ends at 4.94 eV. It is over 1 at the plasmon, so no clear window, in which it would stay under 1, opens there.", "Between 0.5 and 5 eV, a small sphere of it in water absorbs with its most prominent peak at 0.94 eV, where its cross-section for each volume is 66 μm² per μm³ and ε is −3.5 + 1.1i for the polarisation that absorbs most. The sphere's plasmon needs ε₁ near −3.5 and a small ε₂.", "From 1.02 eV to 1.30 eV, ε₁ is negative for one polarisation and positive for another. But to count as hyperbolic it has to be larger in size than ε₂ in both, and no such range is 0.05 eV wide. Within that stretch it comes nearest at 1.12 eV, where ε is −0.95 + 1.3i across c and 0.77 + 2.4i along c.", "The remaining notes are on the crystal's structure and ground state.", "The ground state's Fermi level lies about 0.4 eV above a gap of about 3.7 eV, with 1 electron between them for every 15 atoms."]}, "run_times": {"this_property": ["r²SCAN single point with independent-particle optics (15 atoms, 288 k-points, 171 bands, k·p interpolation between the k-points): 94 s on 4 vCPUs (AMD EPYC)."]}}